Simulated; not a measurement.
{"formula": "BaMo2(P2O7)2", "space_group": "C2/c", "property": "orbital make-up of the electronic states", "method": {"name": "r²SCAN+U (U = 2.7 eV on Mo), with Löwdin's projections of the states", "program": "our DFT code", "known_error": "In our tests on eleven compounds of Cr to Ni, VASP's U, which acts on other orbitals than our DFT code's, gave the d states 1 to 9 points more of the valence edge, in one made the lowest empty state another band's, and moved the d states' centre up by up to 0.4 eV and the anion's p down by up to 0.6 in the five where those were compared, while another choice of orbitals often changes a share by 10 to 60% of itself."}, "notes": ["Our DFT code projects the states on free atoms' orbitals, made orthogonal by Löwdin's method, and our own script averages over energy, so counts and shares are approximate.", "A shell's centre is the mean energy of the middle 80% of its filled states, over all its element's atoms, and its marks are the means around their 10% and 90% points. Its count includes its share of the bonds, so a formally empty shell has one too.", "What a shell has below the lowest energy that is counted, as in the 2s bands of N, O and F, is left out, so its count can be short.", "Energies are from the valence-band top, and states are counted down to −12 eV, or −17 for Ba 5p. A shell may have gaps between its marks, so its centre is a mean and needn't be a level. Weight in a distant band can pull a mark far out, and the centre too.", "The U lowers the filled states of the shell that it acts on and raises the empty ones, so these figures depend on its size.", "The shares of the highest filled and the lowest empty state are means over any states that are degenerate with them. Those within 0.3 eV can differ, since a flatter band nearby can outweigh that state.", "The rest of the states lies in shells that aren't named, such as most elements' outer s, or in no orbital, as between the atoms. Most metals' empty p shells aren't projected on, so their neighbours' counts and shares take in part of that weight.", "The empty d shell of Ba is projected on for the shares, and not for the counts.", "The d shell of Ba is wide enough to take in part of the neighbours' states, so its weight in the filled states can be too high.", "These states are calculated without spin–orbit coupling, which would split Ba 5p.", "The remaining notes are on the crystal's structure and ground state.", "The gap in r²SCAN+U may be too narrow, but a U on Mo or W can also open a gap in a crystal that is really a metal.", "r²SCAN+U can choose the wrong magnetic order, or give one to a crystal that really has none."], "caution": "The crystal's structure or ground state is in some doubt; see the notes after the results.", "structure": {"cell": {"a": 10.884, "b": 10.68, "c": 9.871, "beta": 103.68}, "sites": [["Ba", "4c", 0.25, 0.25, 0], ["Mo", "4a", 0, 0, 0], ["Mo", "4e", 0, 0.4507, 0.25], ["P", "8f", 0.055, 0.3086, 0.5588], ["P", "8f", 0.2239, 0.0454, 0.301], ["O", "8f", 0.0154, 0.1783, 0.5937], ["O", "8f", 0.0379, 0.402, 0.9018], ["O", "8f", 0.0632, 0.3193, 0.4093], ["O", "8f", 0.1342, 0.0859, 0.1659], ["O", "8f", 0.1622, 0.0131, 0.4182], ["O", "8f", 0.1851, 0.4405, 0.2125], ["O", "8f", 0.1917, 0.3291, 0.6609]], "relaxed_in": "r²SCAN+U (U = 2.7 eV on Mo)", "starting_structure": "a measured one from the Crystallography Open Database"}, "values": {"filled_shells": {"Ba 5p": {"electrons_per_atom": 6.0, "centre_eV": -12.08, "lower_mark_eV": -12.2, "upper_mark_eV": -11.2}, "Mo 4d": {"electrons_per_atom": 4.0, "centre_eV": -2.69, "lower_mark_eV": -7.1, "upper_mark_eV": -0.2}, "P 3p": {"electrons_per_atom": 1.1, "centre_eV": -6.67, "lower_mark_eV": -9.8, "upper_mark_eV": -3.7}, "O 2p": {"electrons_per_atom": 5.0, "centre_eV": -4.42, "lower_mark_eV": -7.9, "upper_mark_eV": -2.1}}, "shares_within_0.3_eV_of_the_valence_band_top_percent": {"Mo 4d": 57, "O 2p": 39, "P 3p": 1, "the rest": 2}, "shares_within_0.3_eV_of_the_conduction_band_bottom_percent": {"Mo 4d": 79, "O 2p": 6, "P 3p": 3, "Ba 5d": 2, "the rest": 9}, "shares_of_the_highest_filled_state_percent": {"Mo 4d": 53, "O 2p": 44, "P 3p": 1, "the rest": 2}, "shares_of_the_lowest_empty_state_percent": {"Mo 4d": 72, "P 3p": 7, "O 2p": 5, "Ba 5d": 2, "the rest": 15}, "other_spins_edge_below_the_valence_band_top_eV": 0.33, "other_spins_edge_above_the_conduction_band_bottom_eV": 0.02, "top_and_bottom_have_opposite_spins": false}, "ground_state": {"method": "r²SCAN+U", "program": "our DFT code", "energy_above_hull_meV_per_atom": 0, "magnetic_order": "ferrimagnetic", "kind_of_order_is_decided_in_this_method": false}, "notes_on_the_results": {"notes": ["The highest energy at which Ba 5p holds most of the states is −11.95 eV, and the next band begins 0.45 eV above that.", "The remaining notes are on the crystal's structure and ground state.", "The magnetic order is undecided, since the lowest states are too close to rank with confidence.", "The gap depends on the order: in r²SCAN+U and on the same k-points, another state, with opposed spins and no net moment, has a gap that is 0.08 eV wider."]}, "run_times": {"this_property": ["Our DFT code, r²SCAN+U single point with density of states, 2 runs (42 atoms, 48 k-points, 384-point k-mesh for the density of states, spin-polarised): 4.7 to 5.0 min each on 16 vCPUs (AMD EPYC).", "Of these, the runs added for the analysis of the shells (methods run: r²SCAN+U) used 80 vCPU-minutes.", "Of these, the runs added for the analysis of the band edges (methods run: r²SCAN+U) used 75 vCPU-minutes.", "A calculation may also rest on runs that weren't added for it."]}}